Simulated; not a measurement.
{"formula": "Pt2FeAl", "space_group": "Pmmn", "property": "electric field gradients and quadrupole couplings", "method": {"name": "r²SCAN", "program": "dft", "known_error": "These runs use the DFT code's usual PAW data, as the ground state did."}, "notes": ["The gradients are for atoms at rest. Vzz is the tensor's principal value of largest size. A coupling is the size of eQVzz/h, for the isotope's tabulated quadrupole moment Q (Stone, IAEA, INDC(NDS)-0833, 2021).", "Spin–orbit coupling is left out, which can move the gradients at and beside Pt. In our tests it moved some heavy elements' by next to nothing, and Bi's in Bi₂Se₃ by over half.", "We haven't compared a gradient at Pt with measurement, so the known error doesn't cover it.", "The gradients are those of the magnetic state, whose order, uneven filling of the orbitals or slight distortion can give a site a gradient or an asymmetry that the structure's symmetry forbids. Where it makes a site's atoms differ, the largest is given. An NQR line leaves out the hyperfine field of that order, which would split it.", "The remaining notes are on the crystal's structure and ground state.", "r²SCAN puts the magnetic metals Cr, Fe and Co too low in energy beside many of their compounds, so one that has been made can seem unstable, most of all where that element is among its competing phases.", "r²SCAN can give a metal moments that are too large, or that the real one lacks, and can choose the wrong order."], "caution": "Some of these results are doubtful; see the notes after them.", "structure": {"origin_choice": 2, "cell": {"a": 4.503, "b": 5.54, "c": 4.564}, "sites": [["Pt", "4e", 0.25, 0.4999, 0.2179], ["Fe", "2a", 0.25, 0.25, 0.7186], ["Al", "2b", 0.25, 0.75, 0.7178]], "relaxed_in": "r²SCAN", "starting_structure": "a calculated one from the Alexandria database"}, "values": {"sites": {"Pt": {"Vzz_1e21_V_per_m2": -10.5, "asymmetry": 0.18, "Vzz_axis": "along b (towards a neighbouring Pt)"}, "Fe": {"Vzz_1e21_V_per_m2": -0.32, "asymmetry": 0.27}, "Al": {"Vzz_1e21_V_per_m2": -0.25, "asymmetry": 0.61, "isotope": "27Al", "quadrupole_coupling_size_MHz": 0.876, "highest_NQR_line_MHz": 0.247}}}, "ground_state": {"method": "r²SCAN", "program": "dft", "energy_above_hull_meV_per_atom": 41, "magnetic_order": "antiferromagnetic"}, "notes_on_the_results": {"notes": ["By Löwdin's projections in the DFT code, Pt's d orbitals hold 9.07 electrons, and dxy + dx²−y² − (dxz + dyz)/2 − dz² is +0.09, with z along the axis of Vzz. These counts move charge from anions to cations, so they compare only between sites with like neighbours, and to about 0.03 electron. A positive imbalance makes Vzz more positive, but uneven p orbitals, which aren't counted, often outweigh it.", "The gradient at Pt is what is left of large parts that cancel.", "At Fe and Al, a coarser mesh of k-points may change the gradient by up to a quarter, or by 0.04 × 10²¹ V/m² where it is small."]}, "run_times": {"this_property": ["r²SCAN single point with electric field gradients (8 atoms, 3,380 k-points, spin-polarised): 92 s on 16 vCPUs (Intel Xeon).", "r²SCAN single point with electric field gradients on a coarser k-mesh as a check (8 atoms, 1,600 k-points, spin-polarised): 82 s on 16 vCPUs (Intel Xeon).", "r²SCAN single point (8 atoms, 784 k-points, spin-polarised): 66 s on 16 vCPUs (Intel Xeon).", "Together these used 64 vCPU-minutes."]}}